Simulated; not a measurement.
{"material": "Pmc2₁ ScAlN₂(100) [wurtzite (11-20)] on Pnma GeSe(100)", "family": "junctions of semiconductors and insulators", "design": {"substrate": "GeSe", "film": "ScAlN2", "fit": 1}, "method": "One abrupt interface between two stoichiometric slabs in vacuum, at 0 K, with the film strained to the substrate. Indices are on the axes of each space group's standard setting. Each crystal was relaxed beforehand in r²SCAN+rVV10 in VASP. The learned potential PET-MAD ranked its faces and endings, and with D3 chose the arrangement, and but for magnetic metals and some other magnets set the film's thinning and inner displacements and each slab's far face, which DFT holds as they are. r²SCAN+rVV10 in our DFT code (PAW, 480 eV, dipole correction) relaxed up to 6 Å on each side of the interface, and the same atoms of each slab alone, for up to three pairs of endings. The values are those of the pair with the highest work of separation less the cost of its two cuts, which is the potential's less what the bare slabs gain in DFT. Band edges are those of the unstrained bulk crystals in HSE06, plus any spin–orbit shift from r²SCAN in VASP, lined up by the atoms' potentials in each slab's middle, and followed to the interface along any field there.", "check_against_measurements": {"summary": "The valence offsets were compared with published measurements on 103 pairs, whatever face was measured, and the conduction offsets on 40, many of them derived from measured gaps. They were 0.91 and 0.93 eV off (root mean square). Half of the valence offsets were within 0.38 eV, but 19 missed by over 1 eV, and the worst by 3.9 eV. Sorted afterwards, those with a face that is said to be made neutral by a partly filled plane, or with a warning of a field, did no better than predicting no change, and those with a gap of over 6 eV were about 1.2 eV off. The work and the dipole are unchecked. About a fifth of the library was added after this comparison: most of its magnets, ordered alloys and semimetals, every crystal of over 24 atoms, and those with Pr, Nd or a noble gas.", "properties": {"valence offset": {"bar": "missed, with a mean error in a change of 0.92 eV, against a bar of 0.35 and 1.76 for predicting no change", "least_change_taken_as_resolved": "0.95 eV"}, "conduction offset": {"bar": "missed, with a mean error in a change of 0.70 eV, against a bar of 0.35 and 1.42 for predicting no change", "least_change_taken_as_resolved": "0.95 eV"}}}, "warnings": ["Under this face, ScAlN₂'s ordered cell has planes with unlike shares of Sc and Al, where a random alloy's are alike. So its bare levels and the values belong to this ordering and ending, and needn't be the alloy's.", "ScAlN₂ is a small ordered cell, which stands for a crystal whose mixed atoms are usually disordered. Its gap and band edges may differ from a random one's by a few tenths of an eV.", "Nothing tests how far the two crystals would react in time, or whether this interface could be grown. Other faces, endings or oxygen contents can give very different values."], "caution": "Some of these results are doubtful; see the notes after them.", "substrate": {"formula": "GeSe", "space_group": "Pnma", "lattice_lengths_A": [10.904, 3.785, 4.571], "face": "(100)", "cells_in_the_ending": 1, "outer_planes_before_relaxing": "GeSe, GeSe at 2.6 Å", "on_the_relaxed_bare_face": "each element's outermost atom lies at a depth of 0.0 Å for Ge and 0.2 Å for Se", "hse06_gap_eV": 1.33, "r2scan_rvv10_gap_without_spin_orbit_coupling_eV": 1.04, "spin_orbit_coupling_included": true, "bare_ionisation_energy_eV": 4.97, "bare_electron_affinity_eV": 3.63}, "film": {"formula": "ScAlN2", "space_group": "Pmc2_1", "lattice_lengths_A": [3.322, 5.916, 4.934], "face": "(100)", "cells_in_the_ending": 1, "outer_planes_before_relaxing": "Sc₂N₂, Al₂N₂ at 1.7 Å", "on_the_relaxed_bare_face": "each element's outermost atom lies at a depth of 0.0 Å for Sc, 0.1 Å for N and 1.7 Å for Al", "note": "The lattice lengths are the unstrained crystal's, and the bare levels the strained film's.", "hse06_gap_eV": 4.21, "r2scan_rvv10_gap_without_spin_orbit_coupling_eV": 3.37, "spin_orbit_coupling_included": false, "bare_ionisation_energy_eV": 3.95, "bare_electron_affinity_eV": -0.26}, "fit": "3 cells of ScAlN₂(100) on 5 of GeSe(100), with [010] along [011], in 86.5 Å² and 244 atoms; the film is strained by +0.6% and −1.7% in the plane and +0.6% along its normal", "values": {"valence_offset_eV": -1.48, "conduction_offset_eV": 1.4, "work_of_separation_J_per_m2": 1.36, "shortest_distance_across_A": 1.93, "interface_dipole_eV": -2.49, "alignment": "straddling (type I), with the lower conduction edge in GeSe and the higher valence edge in GeSe"}, "standard_errors": {}, "definitions": {"valence_offset_eV": "The film's valence edge less the substrate's.", "conduction_offset_eV": "The film's conduction edge less the substrate's.", "work_of_separation_J_per_m2": "The energy to part the interface into two relaxed slabs, with the film still strained.", "shortest_distance_across_A": "The shortest distance between an atom of the substrate and one of the film.", "interface_dipole_eV": "How far joining raises the film's levels against the substrate's, from where a common vacuum level puts them."}, "search": ["the learned potential PET-MAD, with D3's dispersion, relaxed 32 placings of 2 pairs of endings, and has a work of separation of 1.31 J/m² for this one", "GeSe ends, before relaxing and in one cell of its face, in GeSe, GeSe at 2.6 Å", "ScAlN₂ ends, before relaxing and in one cell of its face, in Sc₂N₂, Al₂N₂ at 1.7 Å", "ScAlN₂'s indices are on its ordered cell's axes, and its (100) is the (11-20) face of its parent wurtzite"], "other_endings": ["in the same DFT with ScAlN₂ ending in Al₂N₂, Sc₂N₂ at 1.7 Å, which ranks 0.34 J/m² behind: valence offset −1.39 eV, conduction offset +1.49 eV, dipole +0.49 eV and work of separation 1.01 J/m², with a bare ionisation energy of 6.84 eV for ScAlN₂ and N–Ge nearest across (its joined cell's furthest atom, of Se, moved 1.50 Å; less sure, for a rearranged joined cell)"], "bonding": "shortest distance across 1.93 Å (N–Ge, the film's atom first); contacts within 1.17 times their covalent radii and 0.7 Å of both atoms' shortest: N–Ge 4.6 per nm² at 1.93–1.99 Å, Sc–Se 6.9 per nm² at 2.66–2.96 Å, Sc–Ge 1.2 per nm² at 3.04 Å", "structure": {"cell_A": [[3.785, 4.571, 0.0], [-11.356, 9.142, 0.0], [0.0, 0.0, 60.48]], "symbols": "Ge Se Se Ge Ge Se Se Ge Ge Se Se Ge Ge Se Se Ge Ge Se Se Ge Ge Se Se Ge Ge Se Se Ge Ge Se Se Ge Ge Se Se Ge Ge Se Se Ge Ge Se Se Ge Ge Se Se Ge Ge Se Se Ge Ge Se Se Ge Ge Se Se Ge Ge Se Se Ge Ge Se Se Ge Ge Se Se Ge Ge Se Se Ge Ge Se Se Ge Ge Se Se Ge Ge Se Se Ge Ge Se Se Ge Ge Se Se Ge Ge Se Se Ge Al Al N N Sc Sc N N Al Al N N Sc Sc N N Al Al N N Sc Sc N N Al Al N N Sc Sc N N Al Al N N Sc Sc N N Al Al N N Sc Sc N N Al Al N N Sc Sc N N Al Al N N Sc Sc N N Al Al N N Sc Sc N N Al Al N N Sc Sc N N Al Al N N Sc Sc N N Al Al N N Sc Sc N N Al Al N N Sc Sc N N Al Al N N Sc Sc N N Al Al N N Sc Sc N N Al Al N N Sc Sc N N Al Al N N Sc Sc N N Al Al N N Sc Sc N N", "substrate_atoms": 100, "positions_from_the_learned_potential_A": [[-8.52, 7.39, 7.43], [-10.41, 9.11, 7.65], [-4.73, 11.4, 9.91], [-6.63, 9.69, 10.12], [-8.52, 8.61, 12.95], [-6.62, 11.48, 13.22], [-4.73, 9.19, 15.45], [-6.62, 10.9, 15.71], [-8.52, 7.39, 18.4], [-10.41, 9.09, 18.67], [-4.73, 11.38, 20.9], [-6.62, 9.67, 21.17], [-8.52, 8.61, 23.85], [-6.62, 11.48, 24.12], [-4.73, 9.19, 26.35], [-6.62, 10.9, 26.62], [-8.6, 7.87, 28.86], [-10.41, 9.4, 29.54], [-4.95, 11.23, 31.99], [-6.73, 9.34, 32.71], [-0.95, 7.39, 7.43], [-2.84, 9.11, 7.65], [-0.95, 6.83, 9.91], [-2.84, 5.12, 10.12], [-4.73, 4.04, 12.95], [-2.84, 6.91, 13.22], [-0.95, 4.62, 15.45], [-2.84, 6.33, 15.71], [-0.95, 7.39, 18.4], [-2.84, 9.09, 18.67], [-0.95, 6.81, 20.9], [-2.84, 5.1, 21.17], [-4.73, 4.04, 23.85], [-2.84, 6.91, 24.12], [-0.95, 4.62, 26.35], [-2.84, 6.33, 26.62], [-0.73, 7.77, 29.56], [-2.81, 9.43, 29.62], [-0.84, 7.27, 32.12], [-2.63, 3.37, 33.3], [-4.74, 7.39, 7.43], [-6.63, 9.11, 7.65], [-4.73, 6.83, 9.91], [-2.84, 9.69, 10.12], [-4.73, 8.61, 12.95], [-6.62, 6.91, 13.22], [-4.73, 4.62, 15.45], [-6.62, 6.33, 15.71], [-4.73, 7.39, 18.4], [-6.62, 9.09, 18.67], [-4.73, 6.81, 20.9], [-2.84, 9.67, 21.17], [-4.73, 8.61, 23.85], [-6.62, 6.91, 24.12], [-4.73, 4.62, 26.35], [-6.62, 6.33, 26.62], [-4.85, 7.76, 29.49], [-6.74, 9.35, 29.55], [-4.94, 7.23, 32.13], [-2.84, 9.83, 32.04], [-8.52, 11.96, 7.43], [0.94, 4.54, 7.65], [-8.52, 11.4, 9.91], [-10.41, 9.69, 10.12], [2.84, 4.04, 12.95], [0.95, 2.34, 13.22], [-8.52, 9.19, 15.45], [0.95, 1.75, 15.71], [-8.52, 11.96, 18.4], [0.95, 4.52, 18.67], [-8.52, 11.38, 20.9], [-10.41, 9.67, 21.17], [2.84, 4.04, 23.85], [0.95, 2.34, 24.12], [-8.52, 9.19, 26.35], [0.95, 1.75, 26.62], [-8.52, 12.5, 28.94], [0.96, 4.82, 29.62], [-8.52, 11.72, 31.99], [-10.42, 8.8, 32.85], [-0.95, 2.82, 7.43], [-2.84, 4.54, 7.65], [-0.95, 2.26, 9.91], [0.94, 5.12, 10.12], [-0.95, 4.04, 12.95], [-2.84, 2.34, 13.22], [2.84, 4.62, 15.45], [0.95, 6.33, 15.71], [-0.95, 2.82, 18.4], [-2.84, 4.52, 18.67], [-0.95, 2.23, 20.9], [0.95, 5.1, 21.17], [-0.95, 4.04, 23.85], [-2.84, 2.34, 24.12], [2.84, 4.62, 26.35], [0.95, 6.33, 26.62], [-0.91, 3.37, 28.91], [-2.68, 4.84, 29.78], [-0.82, 1.92, 32.32], [0.8, 3.76, 32.9], [0.07, 3.11, 52.74], [-10.33, 9.59, 52.73], [-1.2, 4.32, 53.04], [-0.43, 1.42, 53.05], [-0.89, 5.46, 51.4], [2.28, 5.49, 51.41], [1.15, 3.68, 51.33], [0.68, 6.9, 51.32], [0.26, 3.21, 49.66], [-10.4, 9.39, 49.66], [-1.27, 4.32, 49.71], [-0.45, 1.49, 49.71], [-0.92, 5.43, 48.03], [2.3, 5.52, 48.03], [1.14, 3.71, 48.03], [0.64, 6.91, 48.03], [0.28, 3.22, 46.36], [-10.4, 9.38, 46.36], [-1.27, 4.31, 46.36], [-0.44, 1.51, 46.36], [-0.92, 5.43, 44.68], [2.3, 5.52, 44.69], [1.14, 3.71, 44.68], [0.64, 6.91, 44.68], [0.28, 3.22, 43.01], [-10.4, 9.38, 43.01], [-1.27, 4.31, 43.01], [-0.44, 1.51, 43.01], [-0.92, 5.43, 41.34], [2.3, 5.52, 41.34], [1.14, 3.71, 41.34], [0.64, 6.91, 41.34], [0.28, 3.22, 39.67], [-10.4, 9.38, 39.67], [-1.27, 4.31, 39.67], [-0.44, 1.51, 39.67], [-0.88, 5.41, 37.97], [2.33, 5.51, 37.99], [1.12, 3.72, 37.98], [0.66, 6.92, 38.0], [0.27, 3.23, 36.3], [-10.34, 9.35, 36.34], [-1.26, 4.36, 36.18], [-0.39, 1.48, 36.29], [-1.17, 5.66, 34.5], [2.3, 5.48, 34.69], [1.36, 3.58, 34.79], [0.67, 6.8, 34.81], [-3.71, 6.16, 52.74], [-2.76, 3.49, 52.73], [-4.99, 7.37, 53.04], [-4.22, 4.47, 53.05], [-4.68, 8.51, 51.4], [-1.5, 8.53, 51.41], [-2.64, 6.73, 51.33], [-3.11, 9.95, 51.32], [-3.52, 6.26, 49.66], [-2.83, 3.29, 49.66], [-5.05, 7.37, 49.71], [-4.24, 4.54, 49.71], [-4.7, 8.48, 48.03], [-1.48, 8.56, 48.03], [-2.64, 6.75, 48.03], [-3.15, 9.96, 48.03], [-3.51, 6.27, 46.36], [-2.83, 3.29, 46.36], [-5.05, 7.35, 46.36], [-4.23, 4.55, 46.36], [-4.7, 8.48, 44.68], [-1.48, 8.56, 44.69], [-2.64, 6.75, 44.68], [-3.15, 9.96, 44.68], [-3.51, 6.27, 43.01], [-2.83, 3.29, 43.01], [-5.05, 7.35, 43.01], [-4.23, 4.55, 43.01], [-4.7, 8.48, 41.34], [-1.48, 8.56, 41.34], [-2.64, 6.75, 41.34], [-3.15, 9.96, 41.34], [-3.51, 6.27, 39.67], [-2.83, 3.29, 39.67], [-5.05, 7.35, 39.67], [-4.23, 4.55, 39.67], [-4.7, 8.5, 38.03], [-1.47, 8.53, 37.99], [-2.6, 6.72, 38.07], [-3.12, 9.91, 38.09], [-3.5, 6.28, 36.47], [-2.84, 3.32, 36.36], [-5.09, 7.33, 36.38], [-4.23, 4.57, 36.27], [-4.51, 8.2, 34.66], [-1.61, 8.76, 34.58], [-2.61, 7.02, 34.98], [-3.34, 9.88, 34.95], [-7.5, 9.21, 52.74], [-6.54, 6.54, 52.73], [-8.77, 10.42, 53.04], [-8.0, 7.52, 53.05], [-8.46, 11.56, 51.4], [-5.29, 11.58, 51.41], [-6.42, 9.78, 51.33], [-6.89, 13.0, 51.32], [-7.31, 9.31, 49.66], [-6.61, 6.34, 49.66], [-8.84, 10.42, 49.71], [-8.02, 7.59, 49.71], [-8.49, 11.53, 48.03], [-5.27, 11.61, 48.03], [-6.43, 9.8, 48.03], [-6.93, 13.01, 48.03], [-7.3, 9.32, 46.36], [-6.62, 6.34, 46.36], [-8.84, 10.4, 46.36], [-8.01, 7.6, 46.36], [-8.49, 11.53, 44.68], [-5.27, 11.61, 44.69], [-6.43, 9.8, 44.68], [-6.93, 13.01, 44.68], [-7.3, 9.32, 43.01], [-6.62, 6.34, 43.01], [-8.84, 10.4, 43.01], [-8.01, 7.6, 43.01], [-8.49, 11.53, 41.34], [-5.27, 11.61, 41.34], [-6.43, 9.8, 41.34], [-6.93, 13.01, 41.34], [-7.3, 9.32, 39.67], [-6.62, 6.34, 39.67], [-8.84, 10.4, 39.67], [-8.01, 7.6, 39.67], [-8.5, 11.51, 37.98], [-5.31, 11.62, 38.03], [-6.42, 9.8, 38.0], [-6.95, 13.01, 38.0], [-7.27, 9.24, 36.35], [-6.64, 6.3, 36.48], [-8.78, 10.36, 36.29], [-8.04, 7.56, 36.36], [-8.34, 11.43, 34.62], [-5.01, 11.27, 34.66], [-6.37, 9.68, 34.68], [-6.86, 12.89, 34.72]], "relaxed_positions_A": [[-8.52, 7.39, 7.43], [-10.41, 9.11, 7.65], [-4.73, 11.4, 9.91], [-6.63, 9.69, 10.12], [-8.52, 8.61, 12.95], [-6.62, 11.48, 13.22], [-4.73, 9.19, 15.45], [-6.62, 10.9, 15.71], [-8.52, 7.39, 18.4], [-10.41, 9.09, 18.67], [-4.73, 11.38, 20.9], [-6.62, 9.67, 21.17], [-8.52, 8.61, 23.85], [-6.62, 11.48, 24.12], [-4.73, 9.19, 26.35], [-6.62, 10.9, 26.62], [-8.63, 7.85, 28.78], [-10.4, 9.42, 29.49], [-5.08, 11.1, 31.98], [-6.78, 9.28, 32.84], [-0.95, 7.39, 7.43], [-2.84, 9.11, 7.65], [-0.95, 6.83, 9.91], [-2.84, 5.12, 10.12], [-4.73, 4.04, 12.95], [-2.84, 6.91, 13.22], [-0.95, 4.62, 15.45], [-2.84, 6.33, 15.71], [-0.95, 7.39, 18.4], [-2.84, 9.09, 18.67], [-0.95, 6.81, 20.9], [-2.84, 5.1, 21.17], [-4.73, 4.04, 23.85], [-2.84, 6.91, 24.12], [-0.95, 4.62, 26.35], [-2.84, 6.33, 26.62], [-0.74, 7.7, 29.54], [-2.86, 9.33, 29.58], [-0.85, 7.26, 32.13], [-2.62, 3.36, 33.29], [-4.74, 7.39, 7.43], [-6.63, 9.11, 7.65], [-4.73, 6.83, 9.91], [-2.84, 9.69, 10.12], [-4.73, 8.61, 12.95], [-6.62, 6.91, 13.22], [-4.73, 4.62, 15.45], [-6.62, 6.33, 15.71], [-4.73, 7.39, 18.4], [-6.62, 9.09, 18.67], [-4.73, 6.81, 20.9], [-2.84, 9.67, 21.17], [-4.73, 8.61, 23.85], [-6.62, 6.91, 24.12], [-4.73, 4.62, 26.35], [-6.62, 6.33, 26.62], [-4.9, 7.67, 29.46], [-6.76, 9.3, 29.5], [-5.06, 7.14, 32.17], [-2.94, 9.75, 32.01], [-8.52, 11.96, 7.43], [0.94, 4.54, 7.65], [-8.52, 11.4, 9.91], [-10.41, 9.69, 10.12], [2.84, 4.04, 12.95], [0.95, 2.34, 13.22], [-8.52, 9.19, 15.45], [0.95, 1.75, 15.71], [-8.52, 11.96, 18.4], [0.95, 4.52, 18.67], [-8.52, 11.38, 20.9], [-10.41, 9.67, 21.17], [2.84, 4.04, 23.85], [0.95, 2.34, 24.12], [-8.52, 9.19, 26.35], [0.95, 1.75, 26.62], [-8.53, 12.51, 28.94], [0.93, 4.86, 29.57], [-8.51, 11.87, 31.95], [-10.37, 8.79, 32.9], [-0.95, 2.82, 7.43], [-2.84, 4.54, 7.65], [-0.95, 2.26, 9.91], [0.94, 5.12, 10.12], [-0.95, 4.04, 12.95], [-2.84, 2.34, 13.22], [2.84, 4.62, 15.45], [0.95, 6.33, 15.71], [-0.95, 2.82, 18.4], [-2.84, 4.52, 18.67], [-0.95, 2.23, 20.9], [0.95, 5.1, 21.17], [-0.95, 4.04, 23.85], [-2.84, 2.34, 24.12], [2.84, 4.62, 26.35], [0.95, 6.33, 26.62], [-0.92, 3.38, 28.87], [-2.71, 4.81, 29.76], [-0.79, 1.91, 32.31], [0.77, 3.78, 32.92], [0.09, 3.11, 52.73], [-10.31, 9.59, 52.73], [-1.19, 4.33, 53.03], [-0.41, 1.43, 53.04], [-0.87, 5.46, 51.4], [2.3, 5.49, 51.4], [1.17, 3.69, 51.32], [0.7, 6.91, 51.31], [0.28, 3.22, 49.66], [-10.38, 9.39, 49.65], [-1.25, 4.33, 49.7], [-0.43, 1.5, 49.71], [-0.9, 5.44, 48.02], [2.32, 5.52, 48.02], [1.16, 3.71, 48.02], [0.66, 6.92, 48.02], [0.29, 3.22, 46.35], [-10.38, 9.39, 46.35], [-1.25, 4.31, 46.35], [-0.42, 1.51, 46.35], [-0.9, 5.44, 44.68], [2.32, 5.52, 44.68], [1.16, 3.71, 44.68], [0.66, 6.92, 44.68], [0.29, 3.22, 43.01], [-10.38, 9.39, 43.01], [-1.25, 4.31, 43.01], [-0.42, 1.51, 43.01], [-0.9, 5.44, 41.33], [2.32, 5.52, 41.34], [1.16, 3.71, 41.33], [0.66, 6.92, 41.33], [0.29, 3.22, 39.66], [-10.38, 9.39, 39.66], [-1.25, 4.31, 39.66], [-0.42, 1.51, 39.66], [-0.86, 5.41, 37.96], [2.35, 5.51, 37.98], [1.15, 3.72, 37.98], [0.69, 6.92, 37.99], [0.28, 3.23, 36.3], [-10.33, 9.33, 36.33], [-1.24, 4.36, 36.18], [-0.37, 1.47, 36.28], [-1.13, 5.67, 34.5], [2.32, 5.47, 34.67], [1.38, 3.59, 34.8], [0.7, 6.79, 34.82], [-3.69, 6.16, 52.73], [-2.74, 3.5, 52.73], [-4.97, 7.37, 53.03], [-4.2, 4.48, 53.04], [-4.66, 8.51, 51.4], [-1.48, 8.54, 51.4], [-2.62, 6.74, 51.32], [-3.09, 9.95, 51.31], [-3.5, 6.26, 49.66], [-2.81, 3.3, 49.65], [-5.03, 7.37, 49.7], [-4.22, 4.54, 49.71], [-4.68, 8.48, 48.02], [-1.47, 8.57, 48.02], [-2.62, 6.76, 48.02], [-3.13, 9.96, 48.02], [-3.49, 6.27, 46.35], [-2.81, 3.29, 46.35], [-5.03, 7.36, 46.35], [-4.21, 4.56, 46.35], [-4.68, 8.48, 44.68], [-1.47, 8.57, 44.68], [-2.62, 6.76, 44.68], [-3.13, 9.96, 44.68], [-3.49, 6.27, 43.01], [-2.81, 3.29, 43.01], [-5.03, 7.36, 43.01], [-4.21, 4.56, 43.01], [-4.68, 8.48, 41.33], [-1.47, 8.57, 41.34], [-2.62, 6.76, 41.33], [-3.13, 9.96, 41.33], [-3.49, 6.27, 39.66], [-2.81, 3.29, 39.66], [-5.03, 7.36, 39.66], [-4.21, 4.56, 39.66], [-4.68, 8.49, 38.0], [-1.45, 8.54, 37.97], [-2.58, 6.73, 38.07], [-3.1, 9.91, 38.08], [-3.47, 6.28, 36.46], [-2.81, 3.32, 36.35], [-5.06, 7.32, 36.37], [-4.2, 4.58, 36.26], [-4.47, 8.19, 34.63], [-1.57, 8.78, 34.56], [-2.56, 7.04, 34.99], [-3.31, 9.88, 34.95], [-7.48, 9.21, 52.73], [-6.52, 6.54, 52.73], [-8.76, 10.42, 53.03], [-7.98, 7.52, 53.04], [-8.44, 11.56, 51.4], [-5.27, 11.59, 51.4], [-6.4, 9.78, 51.32], [-6.88, 13.0, 51.31], [-7.29, 9.31, 49.66], [-6.59, 6.35, 49.65], [-8.82, 10.42, 49.7], [-8.0, 7.59, 49.71], [-8.47, 11.53, 48.02], [-5.25, 11.62, 48.02], [-6.41, 9.8, 48.02], [-6.91, 13.01, 48.02], [-7.28, 9.32, 46.35], [-6.6, 6.34, 46.35], [-8.82, 10.4, 46.35], [-7.99, 7.6, 46.35], [-8.47, 11.53, 44.68], [-5.25, 11.62, 44.68], [-6.41, 9.8, 44.68], [-6.91, 13.01, 44.68], [-7.28, 9.32, 43.01], [-6.6, 6.34, 43.01], [-8.82, 10.4, 43.01], [-7.99, 7.6, 43.01], [-8.47, 11.53, 41.33], [-5.25, 11.62, 41.34], [-6.41, 9.8, 41.33], [-6.91, 13.01, 41.33], [-7.28, 9.32, 39.66], [-6.6, 6.34, 39.66], [-8.82, 10.4, 39.66], [-7.99, 7.6, 39.66], [-8.48, 11.51, 37.96], [-5.29, 11.61, 38.02], [-6.4, 9.79, 38.0], [-6.93, 13.0, 38.0], [-7.25, 9.23, 36.35], [-6.62, 6.3, 36.47], [-8.76, 10.35, 36.27], [-8.02, 7.55, 36.36], [-8.37, 11.42, 34.57], [-4.99, 11.24, 34.66], [-6.32, 9.64, 34.71], [-6.85, 12.84, 34.75]], "largest_force_eV_per_A": 0.047}, "notes_on_the_results": {"warnings": ["Alone, the slab of ScAlN₂ has states deep in its gap, as a face that isn't fully reconstructed does. Its bare levels, the dipole and the work may therefore be far from a real surface's, and so may the line-up where the crystals hardly bond.", "The joined cell has rearranged, moving an atom of Ge in GeSe by 2.1 Å, and another search could end elsewhere.", "The calculated cell of GeSe differs in shape from its measured one by over 5%, so the fit and the strains may not be the real crystal's."]}, "run_times": ["structure search with the learned potential PET-MAD and D3 (244 atoms): 469 s on 16 vCPUs (AMD EPYC).", "r²SCAN+rVV10 potentials and edges of a bulk crystal in our DFT code, 2 runs (8 atoms): 4 to 7 s each on 16 vCPUs (AMD EPYC).", "HSE06 band edges of a bulk crystal in our DFT code, 2 runs (8 atoms): 5 to 10 s each on 16 vCPUs (AMD EPYC).", "r²SCAN+rVV10 relaxation of a slab in our DFT code, 5 runs (100 to 244 atoms): 167 to 2,475 s each on 16 vCPUs (AMD EPYC).", "r²SCAN+rVV10 single point of a slab in our DFT code, 5 runs (100 to 244 atoms): 76 to 1,043 s each on 16 vCPUs (AMD EPYC, Intel Xeon)."]}